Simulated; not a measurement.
{"formula": "Rb2AgLuI6", "space_group": "Fm-3m", "property": "effective masses", "method": {"name": "r²SCAN+rVV10 without spin–orbit coupling or phonons, as the bare bands' conductivity masses, averaged over each edge's carriers at 300 K", "program": "The DFT code and BoltzTraP2 26.3.1", "known_error": "In our tests against HSE06 with spin–orbit coupling, r²SCAN's mean masses were 8% off for the electrons of 12 semiconductors and 13% off for the holes of nine, which were mostly too light."}, "notes": ["The distance to the next band is the least at one k-point, among the states within 0.1 eV of the edge.", "Spin–orbit coupling on its heavy atoms can change the masses markedly.", "Spin–orbit coupling splits a degenerate valence top, and in our tests on nine cubic crystals made the holes' density-of-states mass 1.8 times lighter.", "The remaining notes are on the crystal's structure and ground state.", "r²SCAN+rVV10 puts Cu's and Ag's filled d levels too high, so such a compound's gap is typically 1 to 2 eV too narrow, and can close.", "With spin–orbit coupling a gap in r²SCAN+rVV10 is usually too narrow, so it needn't be nearer the real one than the gap without."], "values": {"electron_mass_mₑ": 0.26, "electron_density_of_states_mass_mₑ": 0.26, "effective_density_of_conduction_states_at_300_K_per_cm3": 3.3e+18, "conduction_bottom_at": "Γ", "distance_to_the_next_conduction_band_eV": 0.88, "hole_mass_mₑ": 0.68, "hole_density_of_states_mass_mₑ": 5.2, "effective_density_of_valence_states_at_300_K_per_cm3": 3e+20, "valence_top_at": "L", "distance_to_the_next_valence_band_eV": 0.0}, "structure": {"cell": {"a": 11.831}, "sites": [["Rb", "8c", 0.25, 0.25, 0.25], ["Ag", "4a", 0, 0, 0], ["Lu", "4b", 0.5, 0.5, 0.5], ["I", "24e", 0.2513, 0, 0]], "relaxed_in": "r²SCAN+rVV10", "starting_structure": "a calculated one from the Open Quantum Materials Database"}, "ground_state": {"method": "r²SCAN+rVV10", "program": "dft", "energy_above_hull_meV_per_atom": 48, "magnetic_order": "none"}, "notes_on_the_results": {"notes": ["Two bands meet at the valence top, to within 5 meV."]}, "run_times": {"this_property": ["r²SCAN+rVV10 single point with band energies (10 atoms, 3×3×3 k-mesh, bands at 10 k-points): 20 s on 4 vCPUs (Intel Xeon).", "r²SCAN+rVV10 single point with band energies, 5 runs (10 atoms, 3×3×3 k-mesh): from 15 s (bands at 193 k-points) to 37 s (bands at 320 k-points) on 16 vCPUs (Intel Xeon), summing to 1.9 min.", "BoltzTraP2, band interpolation and Boltzmann transport (10 atoms, 6 bands, 491 irreducible k-points): 7 s on 4 vCPUs (AMD EPYC).", "Together these used 33 vCPU-minutes."]}}